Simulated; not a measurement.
{"formula": "BaSiP2", "space_group": "C2/c", "property": "refractive index and optical absorption", "method": {"name": "r²SCAN+rVV10 by independent particles, moved to HSE06's gap, without excitons, local fields, phonons or spin–orbit coupling", "program": "dft", "known_error": "In our tests on 54 crystals with direct gaps over 1.2 eV, it missed the refractive index measured below the gap by 3% on average, while Abbe numbers were about a quarter too high, and absorption near the edge was often only half the measured."}, "notes": ["The onsets share the error of HSE06's gap. In our tests on 150 semiconductors to which it gave 1 to 4 eV, HSE06 missed the measured gap by 0.3 eV on average, and was up to about 1 eV too narrow in ionic ones."], "caution": "Some of these results are doubtful; see the notes after them.", "values": {"refractive_index_at_long_wavelengths": 2.86, "electronic_permittivity": 8.21, "refractive_index_at_589_nm": 3.21, "refractive_index_at_589_nm_by_polarisation": {"nearly perpendicular to the bc plane": 3.19, "along b": 3.2, "at 5° from c": 3.23}, "birefringence_at_long_wavelengths": 0.026, "birefringence_at_589_nm": 0.036, "abbe_number": null, "onset_of_direct_absorption_at_1_per_μm_eV": 2.19, "onset_above_band_gap_eV": 0.77, "onset_of_direct_absorption_at_10_per_μm_eV": 2.77, "direct_absorption_at_589_nm_per_μm": 0.73, "efficiency_of_an_ideal_solar_cell_0.5_μm_thick_by_direct_absorption_percent": 15.5}, "structure": {"cell": {"a": 10.402, "b": 10.402, "c": 14.737, "beta": 100.17}, "sites": [["Ba", "8f", 0.0362, 0.1872, 0.3944], ["Ba", "8f", 0.2148, 0.4379, 0.1097], ["Si", "8f", 0.1029, 0.1887, 0.6666], ["Si", "8f", 0.1446, 0.4362, 0.8334], ["P", "4e", 0, 0.4313, 0.25], ["P", "4e", 0, 0.9436, 0.25], ["P", "8f", 0.0442, 0.3128, 0.9275], ["P", "8f", 0.2065, 0.0623, 0.5754], ["P", "8f", 0.2438, 0.1878, 0.2498]], "relaxed_in": "r²SCAN+rVV10", "starting_structure": "a calculated one from the Alexandria database"}, "ground_state": {"method": "r²SCAN+rVV10", "program": "dft", "energy_above_hull_meV_per_atom": 0, "magnetic_order": "none"}, "notes_on_the_results": {"notes": ["Every transition is moved up by 0.45 eV, which makes the least direct gap 1.45 eV, as in HSE06. That is also its band gap, to within 0.02 eV.", "The transition across r²SCAN+rVV10's least direct gap, at Γ, is forbidden or nearly so: its Kane energy 2|p|²/m is under 0.01 eV. The first transition at that point whose mean Kane energy is 1 eV or more lies 1.15 eV higher.", "Direct absorption that is under 1 per μm, but can still matter in a thick piece, begins at the least direct gap of 1.45 eV.", "Some polarisation reaches 1 per μm at 2.16 eV, and at 2.34 eV all of them do, a spread of 0.19 eV. The first polarisation lies along b and the last nearly perpendicular to the ab plane, 90° apart.", "Up to 8 eV, the mean ε₂, smoothed, has a peak of 15 at 5.3 eV.", "Light of 589 nm lies above the direct gap, so the index there is the real part of a complex one, which we haven't tested and which can change fast with the wavelength. The mean index rises by 0.3980 from 656 to 486 nm, for an Abbe number of 5.6, which doesn't count, since the crystal absorbs at or near those wavelengths.", "Sunlight (AM1.5G) offers 31.8 mA/cm² above the band gap of 1.43 eV, of which a film 500 nm thick on a mirror, with no reflection at its front, absorbs 15.2. With only the radiative loss of a perfect absorber with that gap, a film's efficiency would be 15.5%.", "The remaining notes are on the crystal's structure and ground state.", "An estimate puts this formula's other structure higher. It rests on a stored DFT result in the DFT code's r²SCAN, shifted by a fit to the scale of the DFT code's r²SCAN+rVV10. Only the shift depends on a structure that a learned potential relaxed.", "At its size, the gap in r²SCAN+rVV10 is typically 20 to 40% too narrow, by our tests, and can be under half the real one."]}, "run_times": {"this_property": ["HSE06 single point with band energies (32 atoms, 18 k-points, bands at 5 k-points): 55 s on 32 vCPUs (AMD EPYC).", "r²SCAN+rVV10 single point with independent-particle optics, 2 runs (32 atoms, 48 k-points): 45 s (1 k-point for the optics, 87 empty bands) and 17 min (183 empty bands) on 16 vCPUs (AMD EPYC).", "Together these used 5.3 vCPU-hours."]}}